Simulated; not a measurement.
{"formula": "TaWTe4", "space_group": "Cm", "property": "relaxed structure and formation energy", "method": {"name": "r²SCAN+rVV10", "program": "dft", "known_error": "On layered crystals in our tests, it missed measured formation enthalpies by 0.08 eV per atom and volumes by 1.9% on average. Its competing phases and elements may have used one too. Put on one zero, their energies agreed within 0.13 meV per atom in nine of ten, but about one magnetic run in fifty ended in another state."}, "notes": ["The values with spin–orbit coupling rest on a further run, with no atom moved. All the others leave it out.", "The hull is built from a list of measured and predicted phases of these elements, in the same method. Most of those were relaxed by a learned potential and then loosely by DFT, which in a few left the potential's cell as it was.", "In our tests the cohesive energies of 22 transition metals missed by 0.4 eV per atom on average, and a compound carries its elements' errors in proportion.", "The states at the Fermi level are averaged over about 0.1 eV.", "A label such as Te1 counts that element's sites, in the structure's order.", "The formation energy is relative to bcc Ta, bcc W and trigonal Te.", "Our list of phases has no other structure of this formula, so none was compared."], "values": {"formation_energy_eV_per_atom": -0.262, "energy_above_hull_meV_per_atom": 10, "cohesive_energy_eV_per_atom": 4.72, "band_gap_eV": 0.0, "states_at_fermi_level_per_eV_per_atom": 0.38, "unenhanced_sommerfeld_coefficient_mJ_per_K2_per_mol_of_atoms": 0.9, "density_g_per_cm3": 9.27, "volume_Å3_per_atom": 26.12, "magnetic_order": "none", "formation_energy_with_spin_orbit_eV_per_atom": -0.256, "band_gap_with_spin_orbit_eV": 0.0, "states_at_fermi_level_with_spin_orbit_per_eV_per_atom": 0.37, "dimensions_of_bonding": 2, "is_polar": true, "nearest_neighbours_Å": {"W–Te": 2.73, "Ta–Te": 2.75}, "neighbours": {"Ta": "6 Te (3 at 2.75, 2 at 2.84 and 1 at 2.90 Å), 2 W at 2.93 Å and 2 Ta at 3.54 Å [TaTe₆ octahedron, angles 74 to 115°]", "W": "6 Te at 2.73 to 2.84 Å and 2 Ta at 2.93 Å [WTe₆ octahedron, angles 75 to 116°]", "Te1": "2 W at 2.80 Å and 1 Ta at 2.90 Å", "Te2": "1 W at 2.84 Å and 2 Ta at 2.84 Å", "Te3": "1 W at 2.74 Å and 2 Ta at 2.75 Å", "Te4": "2 W at 2.73 Å and 1 Ta at 2.75 Å"}, "shortest_distances_of_other_pairs_Å": {"W–W": 3.54}, "lowest_mixture_of_other_formulas": [{"formula": "TaTe2", "space_group": "C2/m", "share_of_atoms": 0.5, "formation_energy_eV_per_atom": -0.428, "structure_is_from": "the Materials Project"}, {"formula": "WTe2", "space_group": "Pmn2_1", "share_of_atoms": 0.5, "formation_energy_eV_per_atom": -0.115, "structure_is_from": "the Materials Project"}], "energy_above_that_mixture_meV_per_atom": 10}, "structure": {"cell": {"a": 14.5, "b": 3.541, "c": 6.491, "beta": 109.9}, "sites": [["Ta", "2a", 0, 0, 0], ["W", "2a", 0.4867, 0, 0.6319], ["Te", "2a", 0.0961, 0, 0.4724], ["Te", "2a", 0.3904, 0, 0.1705], ["Te", "2a", 0.6468, 0, 1.0092], ["Te", "2a", 0.8417, 0, 0.6173]], "relaxed_in": "r²SCAN+rVV10", "before_relaxation": {"source": "a calculated one from the Alexandria database", "space_group": "Cm", "cell": {"a": 15.903, "b": 3.374, "c": 6.542, "beta": 102.75}, "sites": [["Ta", "2a", 0, 0, 0], ["W", "2a", 0.4898, 0, 0.6339], ["Te", "2a", 0.0928, 0, 0.4413], ["Te", "2a", 0.3938, 0, 0.2016], ["Te", "2a", 0.635, 0, 0.954], ["Te", "2a", 0.8571, 0, 0.6669]]}}, "notes_on_the_results": {"notes": ["DFT reaches this structure both by itself and after a learned potential has taken the relaxation's first steps. No distortion of lower symmetry was looked for, except any that an order of spins or orbitals brings, so the crystal may be unstable against one.", "Through its 6 Te, Ta shares edges with 2 Ta and 4 W. Through its 6 Te, W shares edges with 4 Ta and 2 W.", "The strongest bonds, judged by their lengths, form layers, and the shortest contact between those is Te–Te at 3.77 Å.", "No lower state came from starting with parallel or opposed spins."]}, "run_times": {"relaxation_and_ground_state": ["The learned potential PET-MAD, first guess at the structure, which DFT may not use (6 atoms): 17 s on 4 vCPUs (AMD EPYC).", "r²SCAN+rVV10 single point, 9 runs (6 atoms): from 9 s (240 k-points, light settings) to 29 s (200 k-points, spin-polarised, light settings) on 4 vCPUs, summing to 2.4 min.", "r²SCAN+rVV10 single point, 4 runs (12 atoms, spin-polarised, light settings): from 17 s to 27 s (both of those: 120 k-points) on 16 vCPUs (AMD EPYC), summing to 87 s.", "r²SCAN+rVV10 relaxation, 5 runs (6 atoms): from 16 s (96 k-points, 11 steps) to 41 s (288 k-points, 11 steps) on 16 vCPUs (AMD EPYC), summing to 2.4 min.", "r²SCAN+rVV10 single point with band energies (6 atoms, 288 k-points, bands at 404 k-points): 17 s on 16 vCPUs (AMD EPYC).", "r²SCAN+rVV10 single point with density of states (6 atoms, 135 k-points, 1,080-point k-mesh for the density of states): 8 s on 16 vCPUs (AMD EPYC).", "r²SCAN+rVV10+SOC single point with density of states (6 atoms, 135 k-points, 1,080-point k-mesh for the density of states): 44 s on 16 vCPUs (AMD EPYC).", "Together these used 91 vCPU-minutes."]}}